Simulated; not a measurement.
{"formula": "Ba4Mg3Zn", "space_group": "P4/mmm", "property": "relaxed structure and formation energy", "method": {"name": "r²SCAN", "program": "dft", "known_error": "On alloys and other crystals with few anions or none in our tests, it missed measured formation enthalpies by 0.05 eV per atom and volumes by 1.5% on average. Its competing phases and elements may have used any of our builds. Put on one zero, their energies agreed within 0.13 meV per atom in nine of ten, but about one magnetic run in fifty ended in another state."}, "notes": ["A learned potential took the relaxation's first steps, and DFT finished it. No distortion of lower symmetry was looked for, except any that an order of spins or orbitals brings, so the crystal may be unstable against one.", "The hull is built from a list of measured and predicted phases of these elements, in the same method. Most of those were relaxed by a learned potential and then loosely by DFT, which in a few left the potential's cell as it was.", "The states at the Fermi level are averaged over about 0.1 eV.", "A label such as Ba1 counts that element's sites, in the structure's order.", "The formation energy is relative to bcc Ba, hcp Mg and hcp Zn.", "Our list of phases has no other structure of this formula, so none was compared."], "values": {"formation_energy_eV_per_atom": -0.074, "energy_above_hull_meV_per_atom": 36, "cohesive_energy_eV_per_atom": 1.92, "band_gap_eV": 0.0, "states_at_fermi_level_per_eV_per_atom": 0.77, "unenhanced_sommerfeld_coefficient_mJ_per_K2_per_mol_of_atoms": 1.82, "density_g_per_cm3": 3.59, "volume_Å3_per_atom": 39.78, "magnetic_order": "none", "dimensions_of_bonding": 3, "is_polar": false, "nearest_neighbours_Å": {"Ba–Zn": 3.58, "Ba–Mg": 3.76}, "neighbours": {"Ba1": "8 Mg at 3.76 Å and 4 Ba at 4.25 Å", "Ba2": "4 Zn at 3.58 Å, 4 Mg at 3.80 Å and 5 Ba (1 at 3.89 and 4 at 4.25 Å)", "Mg1": "8 Ba at 3.76 Å", "Mg2": "8 Ba (4 at 3.76 and 4 at 3.80 Å)", "Zn": "8 Ba at 3.58 Å [cube]"}, "lowest_mixture_of_other_formulas": [{"formula": "BaMg2", "space_group": "P6_3/mmc", "share_of_atoms": 0.562, "formation_energy_eV_per_atom": -0.097, "structure_is_from": "the Materials Project"}, {"formula": "Ba2Zn", "space_group": "I4/mmm", "share_of_atoms": 0.375, "formation_energy_eV_per_atom": -0.149, "structure_is_from": "the Materials Project"}, {"formula": "Ba", "share_of_atoms": 0.062}], "energy_above_that_mixture_meV_per_atom": 36}, "structure": {"cell": {"a": 4.254, "c": 17.586}, "sites": [["Ba", "2g", 0, 0, 0.1284], ["Ba", "2g", 0, 0, 0.3895], ["Mg", "1c", 0.5, 0.5, 0], ["Mg", "2h", 0.5, 0.5, 0.257], ["Zn", "1d", 0.5, 0.5, 0.5]], "relaxed_in": "r²SCAN", "before_relaxation": {"source": "a calculated one from the Alexandria database", "space_group": "P4/mmm", "cell": {"a": 4.236, "c": 17.689}, "sites": [["Ba", "2g", 0, 0, 0.128], ["Ba", "2g", 0, 0, 0.3875], ["Mg", "1c", 0.5, 0.5, 0], ["Mg", "2h", 0.5, 0.5, 0.2555], ["Zn", "1d", 0.5, 0.5, 0.5]]}}, "notes_on_the_results": {"notes": ["The relaxed crystal is itself among the listed phases, one from Alexandria.", "No lower state came from starting with parallel or opposed spins."]}, "run_times": {"relaxation_and_ground_state": ["The learned potential PET-MAD, first guess at the structure, which DFT may not use (8 atoms): 14 s on 4 vCPUs (AMD EPYC).", "r²SCAN single point, 9 runs: from 5 s (8 atoms, 128 k-points, light settings) to 19 s (16 atoms, 50 k-points, spin-polarised, light settings) on 4 vCPUs (AMD EPYC), summing to 2.0 min.", "r²SCAN single point, 3 runs (16 atoms, spin-polarised, light settings): from 10 s (64 k-points) to 14 s (50 k-points) on 16 vCPUs (AMD EPYC), summing to 34 s.", "r²SCAN relaxation (8 atoms, 144 k-points, 5 steps): 22 s on 4 vCPUs (AMD EPYC).", "r²SCAN relaxation (8 atoms, 256 k-points, 4 steps): 10 s on 16 vCPUs (AMD EPYC).", "r²SCAN single point with band energies (8 atoms, 243 k-points, bands at 100 k-points): 10 s on 16 vCPUs (AMD EPYC).", "Together these used 25 vCPU-minutes."]}}